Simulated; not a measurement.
{"formula": "BaSi2O5", "space_group": "C2/c", "property": "point defect", "of": {"defect": "As on Si's site", "site": ["Si", "8f", 0.0664, 0.1069, 0.7711]}, "method": {"name": "r²SCAN supercell at one k-point, searched from several starting structures in PBEsol, relaxed in VASP, given its energies by single points in our DFT code, corrected for its size, and set against HSE06's band edges", "program": "VASP 6.6.1 for the supercells' structures, with our DFT code for their energies, our DFT code for the band edges and the permittivity, and pydefect 0.10.1 for the correction", "known_error": "Twenty donors' levels were 0.15 eV from measured ones on average, but the seven deeper than 0.1 eV were 0.4 off and the worst 1.4; formation energies were 0.5 eV off for Schottky and Frenkel pairs, nearly all in halides, and a like calculation of neutral oxygen vacancies was 0.8 eV off. All those tests but the oxygen vacancies' had VASP's energies for the supercells, and not our DFT code's. The cells weren't relaxed again in our DFT code, which would usually change the energies only slightly. A capture's relaxation and emission peak are more sensitive to that."}, "notes": ["The remaining notes are on the crystal's structure and ground state.", "The gap in r²SCAN is typically 20 to 30% too narrow, by our tests."], "caution": "Some of these results are doubtful; see the notes after them.", "structure": {"cell": {"a": 23.231, "b": 4.657, "c": 13.655, "beta": 97.53}, "sites": [["Ba", "4a", 0, 0, 0], ["Ba", "8f", 0.1638, 0.4523, 0.4362], ["Si", "8f", 0.0664, 0.1069, 0.7711], ["Si", "8f", 0.1022, 0.4116, 0.1504], ["Si", "8f", 0.237, 0.3758, 0.1795], ["O", "4e", 0, 0.77, 0.25], ["O", "8f", 0.0705, 0.4665, 0.5498], ["O", "8f", 0.0693, 0.1217, 0.1807], ["O", "8f", 0.0864, 0.0064, 0.3789], ["O", "8f", 0.1077, 0.3792, 0.7476], ["O", "8f", 0.1687, 0.322, 0.1355], ["O", "8f", 0.2297, 0.0072, 0.9061], ["O", "8f", 0.2369, 0.4354, 0.7806]], "relaxed_in": "r²SCAN", "starting_structure": "a measured one from the Crystallography Open Database"}, "values": {"host_band_gap_eV": 6.57, "stable_charges": [1, -1, -3], "further_charges_may_be_stable": true, "transition_levels": [{"charges": "+1/-1", "above_valence_band_eV": 3.62, "below_conduction_band_eV": 2.95}, {"charges": "-1/-3", "above_valence_band_eV": 6.15, "below_conduction_band_eV": 0.43}], "formation_energy_with_fermi_level_at_valence_band_top_eV": {"+1": -1.83, "0": 2.09, "-1": 5.42, "-2": 11.63, "-3": 17.71}, "formation_energy_with_fermi_level_in_mid_gap_eV": 1.46, "growth_for_these_energies": {"favours_the_defect": "most", "chemical_potentials_from_elements_at_0_K_eV": {"As": 0.0, "Si": -4.62}, "in_equilibrium_with": ["elemental As", "solid SiO₂ from the Materials Project", "solid Ba₃(AsO₄)₂ from the Materials Project"]}, "capture_of_a_carrier": {"charge_before": -1, "captures": "hole", "zero_phonon_line_eV": 3.33, "relaxation_energy_eV": 1.6, "mean_phonon_energy_meV": 52, "huang_rhys_factor": 30.7, "classical_barrier_to_nonradiative_capture_eV": 0.46, "emission_peak_if_radiative_eV": 1.72, "emission_width_at_300_K_eV": 0.78}}, "ground_state": {"method": "r²SCAN", "program": "our DFT code", "energy_above_hull_meV_per_atom": 0, "magnetic_order": "none"}, "notes_on_the_results": {"notes": ["Charges from +1 to −3 were calculated, in a supercell of 96 atoms whose images lie 9.3 Å apart. There, at one mean-value k-point, away from Γ, VASP relaxed 22 defect structures with PBEsol, and then, with r²SCAN, the best at each charge that the defect held. A relaxation stops, often at its first step in the second functional, once it is predicted to gain under 4 meV more in the first or 8 meV in the second, and that gain is counted. One that runs out of steps may have up to 50 meV left. The size correction (after Kumagai and Oba) uses a static permittivity of 6.7 to 9.2 by axis. Of three sites it is on the one that is lowest at a charge of +1, by 0.06 and 0.09 eV in PBEsol. Its other charges were started only there, and on another site its levels may differ.", "Aligned by the mean electrostatic potential, HSE06's valence-band top lies 0.81 eV below r²SCAN's, and its conduction-band bottom 0.31 eV above r²SCAN's, whose gap is 5.45 eV with the supercell's settings. Unless it is said below, a deep level stays put while those edges move, so its depth changes by that edge's shift.", "The formation energies and levels are from single points in our DFT code with r²SCAN, at the same k-point, on the structures that VASP relaxed: the perfect cell's and the defect's at charges of +1, 0, −1, −2 and −3. The elements' energies are our DFT code's too, as the chemical potentials are. The structures, the spins, the orbitals that decide which states count and the relaxation that follows a capture are VASP's. So are r²SCAN's own gap and band edges above, and the energy by which the perfect crystal traps a carrier, which therefore compares only roughly with the energies here.", "The level (+1/−1) takes more than one electron at once (negative U), and there the charge 0 lies 0.30 eV higher. The level (−1/−3) takes more than one electron at once, but there the charge −2 lies 0.07 eV higher, so near that a negative U isn't shown.", "At a charge of +1, it has 4 O at 1.64 to 1.71 Å, where Si had 4 O at 1.58 to 1.65 Å. At a charge of −1, it has 3 O at 1.74 to 1.83 Å, where Si had 4 O at 1.58 to 1.65 Å (of which 1 O is now 2.33 Å away), and lies 0.4 Å off the site, and one O atom has moved 1.0 Å off its site. At a charge of −3, it has 2 O at 1.89 to 1.93 Å, where Si had 4 O at 1.58 to 1.65 Å (of which 2 O are now 2.53 to 3.14 Å away), and lies 0.9 Å off the site, and 2 O atoms have moved 1.0 to 1.1 Å away from the defect's site.", "At a charge of −1 the defect can capture a hole from the valence-band top, which frees 3.33 eV. The atoms then move, by 4.0 amu^½ Å in mass-weighted distance, and give 1.60 eV to phonons, so the emission peaks at 1.72 eV. Of that relaxation, 0.43 eV is the correction for the cell's size, mostly for the ions' polarisation beyond it. The motion and its forces are only those within the cell. By the forces that set off that motion, the phonons' mean energy is 52 meV, and so the Huang–Rhys factor is 31. That makes the band 0.68 eV wide at half its height in the cold, and 0.78 eV at 300 K. The two states' parabolas cross 0.46 eV up, which is the classical barrier to capture without light. Any error in HSE06's gap passes into these energies. This capture is at the level (0/−1), 3.33 eV above the valence-band top and 3.25 eV below the conduction-band bottom. That isn't among the levels above, since the state at a charge of 0 misses being stable by 0.30 eV where it comes nearest. In that state, with one unpaired electron and 90% of the atoms' spin on two O and one As, it has 4 O at 1.74 to 1.92 Å, where Si had 4 O at 1.58 to 1.65 Å. Stiff modes rule the phonons' mean energy, so the Huang–Rhys factor is a lower bound. The hole is taken from its band's edge, though by this method it first traps itself in this crystal, by 1.19 eV, which would lower the zero-phonon line by as much. In our tests in GaN, this method's emission peaks were 0.15 to 0.9 eV too low.", "O₂ is taken as no richer than at 1000 K and 1 bar, and all else is at 0 K. With the Fermi level less than 1.83 eV above the valence-band top, or less than 1.16 eV below the conduction-band bottom, its energy is below zero, so it would form until it had pushed the Fermi level back.", "The size correction reaches 1.8 eV, so the energy at a charge of −3 is less sure. Only the nearest neighbours are listed, so longer bonds may be left out. HSE06 often makes so wide a gap too narrow, by a few tenths of an eV or, in the widest, by over 2 eV, so levels may lie further from one edge or both than is given, and one just inside the true gap may be missed. The edges' error also passes into the formation energies of charged states, and of those with a shallow or localised carrier.", "Another form of this crystal is 5 meV per atom lower, so this one may be unstable to a distortion that this supercell can't hold."]}, "run_times": {"this_property": ["Our DFT code, r²SCAN single point (48 atoms, 15 k-points): 13 s on 16 vCPUs (AMD EPYC).", "Our DFT code, r²SCAN single point, 6 runs (96 atoms, 1 k-point): from 29 s to 63 s (spin-polarised) on 4 vCPUs (Intel Xeon), summing to 4.4 min.", "Our DFT code, HSE06 single point (48 atoms, 10 k-points): 2.6 min on 32 vCPUs (AMD EPYC).", "Our DFT code, r²SCAN single point with band energies (48 atoms, 48 k-points, bands at 4 k-points): 21 s on 16 vCPUs (AMD EPYC).", "Our DFT code, r²SCAN DFPT Γ-point phonons, permittivity and Born charges with their ground state (48 atoms, 15 k-points, further k-points of its own for the field's response): 2.3 min on 16 vCPUs (AMD EPYC).", "pydefect, finite-size charge corrections, 24 runs: 2 to 4 s each on 4 vCPUs, summing to 69 s.", "Its runs, timed or not, include those on the perfect crystal, and any on an element, but not those behind its hull of competing phases."]}}